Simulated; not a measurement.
{"formula": "Na4LiBiO5", "space_group": "C2/m", "property": "spin–orbit splittings at the band edges", "method": {"name": "r²SCAN with spin–orbit coupling", "program": "dft", "known_error": "In our tests on 11 semiconductors with no atom heavier than tellurium, r²SCAN's split-off energies were typically 5% under the measured ones (in Carrier and Wei, arXiv:cond-mat/0403409), while its gaps are usually too narrow, and its spin splittings have had only one test against measurement (Sakano et al., arXiv:1205.3005)."}, "notes": ["The bands, and so the gap, were made self-consistent with spin–orbit coupling, with no atom moved.", "The crystal has an inversion, which with time reversal keeps every level twofold, so no band's spins are split.", "Coordinates of k are in the reciprocal axes of the conventional cell.", "The remaining notes are on the crystal's structure and ground state.", "The gap in r²SCAN is typically 20 to 30% too narrow, by our tests."], "values": {"r²SCAN_gap_without_the_coupling_eV": 1.62, "r²SCAN_gap_with_the_coupling_eV": 1.65, "valence_top_at": "zone-boundary point k = (1, 0, 0)", "conduction_bottom_at": "Γ", "valence_spin_splitting_meV": 0, "valence_spin_splitting_coefficient_α_eV_Å": 0, "conduction_spin_splitting_meV": 0, "conduction_spin_splitting_coefficient_α_eV_Å": 0}, "structure": {"cell": {"a": 10.717, "b": 4.535, "c": 6.168, "beta": 108.4}, "sites": [["Na", "4i", 0.3063, 0, 0.1664], ["Na", "4i", 0.3224, 0, 0.6537], ["Li", "2a", 0, 0, 0], ["Bi", "2c", 0, 0, 0.5], ["O", "2d", 0, 0.5, 0.5], ["O", "4i", 0.1333, 0, 0.3148], ["O", "4i", 0.1464, 0, 0.8166]], "relaxed_in": "r²SCAN", "starting_structure": "a calculated one, made by putting other elements into a structure from the Materials Project or the Crystallography Open Database and relaxing it with the learned potential PET-OMat"}, "ground_state": {"method": "r²SCAN", "program": "dft", "energy_above_hull_meV_per_atom": 20, "magnetic_order": "none"}, "notes_on_the_results": {"notes": ["Without the coupling, neither edge is a threefold level that lies clear of the other bands, so no split-off energy is given."]}, "run_times": {"this_property": ["r²SCAN+SOC single point with band energies (11 atoms, 60 k-points, with a search for the band edges over many further k-points): 10 s on 16 vCPUs (Intel Xeon)."]}}